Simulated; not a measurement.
{"formula": "CoCr2O4", "space_group": "Fd-3m", "property": "the electronic and static permittivities, Born charges and optical vibrations at Γ", "method": {"name": "a repeat of the dielectric response, starting from the crystal as relaxed in r²SCAN+U (U = 2.3 eV on Co and 1 eV on Cr)", "program": "VASP 6.6.1", "run_in": "PBEsol+U", "the_first_calculation_was_run_in": "PBEsol+U", "as_run": ["VASP calculated the response to a field by perturbation theory, and the vibrations at Γ from displacements in PBEsol+U, for the crystal as our DFT code relaxed it, in its magnetic order."], "by_quantity": ["birefringence: PBEsol+U, of the electrons alone, at long wavelengths, on the crystal relaxed again in that; in size", "electronic permittivity, static permittivity: PBEsol+U, on the crystal relaxed again in that", "refractive index: PBEsol+U, of the electrons alone, at long wavelengths, on the crystal relaxed again in that"], "the_first_calculation_in_general": "Perturbation theory gives the electronic permittivity and Born charges, without dispersion corrections. Where it can't take the ground state's functional, the crystal is relaxed in another. Harmonic vibrations give the ions' part. Against measurements, r²SCAN's electronic permittivity was typically 5% off (HSE06's 2%), at worst 31% high or 66% low, and the top frequency 3%. Across 120 crystals, r²SCAN's static permittivity was typically 4% off below 20, and 21% above. Our DFT code gives the electrons' response and force constants. A repeat uses VASP. Our own scripts take slopes where VASP gives only forces or Berry phases, impose symmetry and sum rules, find the modes, and apply Gonze and Lee's formulas.", "caveats": ["VASP's response to a field is on a fixed k-mesh, and unlike our DFT code's has no test of its own error."]}, "notes": ["VASP calculated the response to a field by perturbation theory, and the vibrations at Γ from displacements in PBEsol+U, for the crystal as our DFT code relaxed it, in its magnetic order.", "VASP's response to a field is on a fixed k-mesh, and unlike our DFT code's has no test of its own error."], "values": {"electronic_permittivity": 5.95, "static_permittivity": 11.0, "refractive_index": 2.44, "birefringence": 0, "lowest_optical_vibration_at_Γ_in_cm⁻¹": 193, "highest_vibration_at_Γ_without_the_longitudinal_shift_in_cm⁻¹": 665, "highest_vibration_at_Γ_with_the_longitudinal_shift_in_cm⁻¹": 675}, "structure": {"origin_choice": 2, "cell": {"a": 8.351}, "sites": [["Co", "8a", 0.125, 0.125, 0.125], ["Cr", "16d", 0.5, 0.5, 0.5], ["O", "32e", 0.2619, 0.2619, 0.2619]], "relaxed_in": "r²SCAN+U (U = 2.3 eV on Co and 1 eV on Cr)", "starting_structure": "a measured one from the Crystallography Open Database"}, "notes_on_the_results": {"notes": ["Electronic permittivity ε∞, with the ions held: 5.95. Well below the gap and above the vibrations, the mean gives a refractive index of 2.440.", "Born charges in e, as means over directions: Co +2.35, Cr +3.10 (principal values +2.63, +2.63 and +4.03), O −2.14.", "Static permittivity, with the ions free and the cell held: 11.0. Of the 5.07 that the ions add to the mean, 3.48 comes from the vibration at 483 cm⁻¹ (kinetic energy 65% O and 34% Cr), 0.70 from that at 207 cm⁻¹ (60% Co, 27% Cr and 14% O) and 0.68 from that at 587 cm⁻¹ (79% O and 20% Cr). The polar vibrations' mean frequency, weighted by what each adds and taken over inverse squares, is 382 cm⁻¹.", "Optical vibrations at Γ, without the longitudinal shift, in cm⁻¹: 193 (×3), 197 (×3), 207* (×3), 323 (×2), 387* (×3), 426 (×3), 450 (×2), 457 (×3), 483* (×3), 487 (×2), 493, 501 (×3), 586 (×3), 587* (×3), 639, 665. Those marked * are infrared-active. The lowest one's kinetic energy is 94% Co, and the highest one's 100% O. With the field that a long polar wave brings, the highest frequency in any direction is 675 cm⁻¹, and that vibration's kinetic energy is 72% O and 25% Cr."]}, "run_times": {"this_calculation": ["VASP, PBEsol+U DFPT permittivity and Born charges with their ground state (14 atoms, 7×7×7 k-mesh, spin-polarised): 62 min on 16 vCPUs (Intel Xeon).", "VASP, PBEsol+U forces in one displaced cell for Γ phonons, 4 runs (14 atoms, 5×5×5 k-mesh, spin-polarised): 4.4 to 5.8 min each on 16 vCPUs (AMD EPYC), summing to 20 min.", "Together these used 22 vCPU-hours."]}}